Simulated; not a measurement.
{"formula": "Y3Ag2Au", "space_group": "P-3m1", "property": "Mössbauer parameters", "of": {"nucleus": "197Au"}, "method": {"name": "r²SCAN", "program": "dft", "known_error": "Those of linear gold(I) were 11 to 38% too small, and those of square-planar gold(III) up to 1.9 mm/s off, most of all where the measured one is near zero."}, "notes": ["Spin–orbit coupling is left out, which can move the gradients at and beside Au. In our tests it moved some heavy elements' by next to nothing, and Bi's in Bi₂Se₃ by over half.", "The line was fitted to shifts from −1.47 to +2.45 mm/s, so one outside that range may be further off."], "structure": {"cell": {"a": 5.1, "c": 6.257}, "sites": [["Y", "1a", 0, 0, 0], ["Y", "2d", "1/3", "2/3", 0.3421], ["Ag", "2d", "1/3", "2/3", 0.8491], ["Au", "1b", 0, 0, 0.5]], "relaxed_in": "r²SCAN", "starting_structure": "a calculated one from the Alexandria database"}, "values": {"sites": {"Au": {"isomer_shift_mm_per_s": null, "quadrupole_splitting_mm_per_s": 0.25, "Vzz_1e21_V_per_m2": 2.34, "asymmetry": 0, "Vzz_axis": "along c (towards a neighbouring Y)"}}}, "ground_state": {"method": "r²SCAN", "program": "dft", "energy_above_hull_meV_per_atom": 4, "magnetic_order": "none"}, "notes_on_the_results": {"notes": ["The parameters are for atoms at rest. Velocities are for the γ ray of 77.3 keV. The splitting has the sign of eQVzz, for the ground level's tabulated quadrupole moment Q of +547 mb (Stone, IAEA, INDC(NDS)-0833, 2021).", "At Au the isomer shift comes out as +5.93 mm/s.", "At Au, a coarser mesh of k-points changes the quadrupole splitting by 0.03 mm/s.", "By Löwdin's projections in the DFT code, Au's d orbitals hold 9.58 electrons, and dxy + dx²−y² − (dxz + dyz)/2 − dz² is −0.01, with z along the axis of Vzz. These counts move charge from anions to cations, so they compare only between sites with like neighbours, and to about 0.03 electron. A positive imbalance makes Vzz more positive, but uneven p orbitals, which aren't counted, often outweigh it.", "The isomer shift is against a source in Pt, from the density at the nucleus by a straight line that is fitted to the measured shifts of 12 sites. It misses those by nearly a fifth of their range, so the shift isn't given as a value."]}, "run_times": {"this_property": ["r²SCAN single point with electric field gradients (6 atoms, 3,328 k-points): 2.4 min on 4 vCPUs (Intel Xeon).", "r²SCAN single point with electric field gradients on a coarser k-mesh as a check (6 atoms, 1,690 k-points): 26 s on 4 vCPUs (Intel Xeon).", "r²SCAN single point (6 atoms, 800 k-points): 18 s on 4 vCPUs (AMD EPYC).", "Together these used 13 vCPU-minutes."]}}